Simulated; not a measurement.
{"formula": "Gd3Mg3CuAl2", "space_group": "P-62m", "property": "Mössbauer parameters", "of": {"nucleus": "155Gd"}, "method": {"name": "r²SCAN", "program": "dft", "known_error": "In our tests its isomer shifts missed 17 measured ones by 0.02 mm/s on average, of a range of 0.7."}, "notes": ["The parameters are for atoms at rest. Velocities are for the γ ray of 86.5 keV. The coupling is eQVzz, for the ground level's tabulated quadrupole moment Q of +1270 mb (Stone, IAEA, INDC(NDS)-0833, 2021).", "The isomer shift is against a source in SmPd₃, from the density at the nucleus by a straight line that is fitted to the measured shifts of 17 sites. Thirteen of those sites are in closely related silicides, and none is in an oxide. In our tests on three metals, Vzz was 0.4 to 1.6 times the measured one.", "Spin–orbit coupling is left out, which can move the gradients at and beside Gd. In our tests it moved some heavy elements' by next to nothing, and Bi's in Bi₂Se₃ by over half.", "The gradients are those of the magnetic state, whose order, uneven filling of the orbitals or slight distortion can give a site a gradient or an asymmetry that the structure's symmetry forbids.", "Where the asymmetry is near 1, the signs and Vzz's axis say little.", "A range runs over a site's atoms, which the magnetic state makes differ.", "The remaining notes are on the crystal's structure and ground state.", "r²SCAN can choose the wrong magnetic order in a metal."], "caution": "The crystal's structure or ground state is in some doubt; see the notes after the results.", "values": {"sites": {"Gd": {"isomer_shift_mm_per_s": 0.36, "quadrupole_coupling_mm_per_s": -4.44, "Vzz_1e21_V_per_m2": -10.1, "asymmetry": {"from": 0.84, "to": 0.87}, "Vzz_axis": "at right angles to c"}}}, "structure": {"cell": {"a": 7.4, "c": 4.431}, "sites": [["Gd", "3f", 0.4096, 0, 0], ["Mg", "3g", 0.7626, 0, 0.5], ["Cu", "1a", 0, 0, 0], ["Al", "2d", "1/3", "2/3", 0.5]], "relaxed_in": "r²SCAN", "starting_structure": "a calculated one from the Open Quantum Materials Database"}, "ground_state": {"method": "r²SCAN", "program": "dft", "energy_above_hull_meV_per_atom": 22, "magnetic_order": "antiferromagnetic", "kind_of_order_is_decided_in_this_method": false}, "notes_on_the_results": {"notes": ["No hyperfine field is given, since in our tests at Eu and Gd its contact part was 3 to 8 times the whole measured field.", "The remaining notes are on the crystal's structure and ground state.", "The magnetic order is undecided, since the lowest states are too close to rank with confidence.", "In its magnetic order, a distortion shifts atoms by up to 0.01 Å, which is averaged out in the structure that is given."]}, "run_times": {"this_property": ["r²SCAN single point with electric field gradients, 2 runs (18 atoms, spin-polarised): 2.4 min (240 k-points) and 5.0 min (540 k-points) on 16 vCPUs (Intel Xeon)."]}}